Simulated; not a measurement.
{"formula": "Ga2GeCl8", "space_group": "C2/m", "property": "Bader charges", "method": {"name": "r²SCAN+rVV10, with Bader's analysis of the density", "program": "our DFT code", "known_error": "In our tests on over 100 crystals, our DFT code's and VASP's mean charges of an element differed by 0.01 e in the median, and by about 0.3 e at most, in perchlorates, where our DFT code's match a calculation with all the electrons."}, "notes": ["A Bader charge is not an oxidation state: in a salt it's usually smaller, and in an alloy it also counts how the atoms share the space.", "Our own script averages the atoms' charges, and gives any maximum of the density on a bond between two like atoms of a non-metal or metalloid to those atoms.", "The remaining notes are on the crystal's structure and ground state.", "The gap of a halide in r²SCAN+rVV10 is typically 25 to 35% too narrow, by our tests."], "caution": "The crystal's structure or ground state is in some doubt; see the notes after the results.", "values": {"mean_charges_e": {"Ga": 1.64, "Ge": 1.2, "Cl": -0.56}, "mean_basin_volumes_Å3": {"Ga": 10.9, "Ge": 16.8, "Cl": 31.9}}, "structure": {"cell": {"a": 12.799, "b": 7.609, "c": 6.121, "beta": 95.87}, "sites": [["Ga", "4i", 0.1861, 0, 0.6349], ["Ge", "2a", 0, 0, 0], ["Cl", "4i", 0.1776, 0, 0.2727], ["Cl", "4i", 0.3479, 0, 0.7584], ["Cl", "8j", 0.0956, 0.2247, 0.7473]], "relaxed_in": "r²SCAN+rVV10", "starting_structure": "a calculated one from the Open Quantum Materials Database"}, "ground_state": {"method": "r²SCAN+rVV10", "program": "our DFT code", "energy_above_hull_meV_per_atom": 14, "magnetic_order": "none"}, "notes_on_the_results": {"notes": ["The remaining notes are on the crystal's structure and ground state.", "The crystal's relaxation moved far from the starting structure.", "The crystal lies 14 meV per atom above another structure of this formula, one built by analogy with a form of Ga₂SnCl₈, in space group C2/c."]}, "run_times": {"this_property": ["Our DFT code, r²SCAN+rVV10 single point with Bader charges (11 atoms, 126 k-points): 6 s on 16 vCPUs (AMD EPYC)."]}}